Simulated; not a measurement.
{"formula": "Ba2GeP2", "space_group": "P2_1/c", "property": "point defect", "of": {"defect": "As on P's site", "site": ["P", "4e", 0.2446, 0.096, 0.6726]}, "method": {"name": "r²SCAN+rVV10 supercell at one k-point, searched from several starting structures in PBEsol, corrected for its size, and set against HSE06's band edges", "program": "VASP 6.6.1, with our DFT code for the band edges and the permittivity, and pydefect 0.10.1 for the correction"}, "notes": ["Charges from +2 to −2 were calculated, in a supercell of 60 atoms whose images lie 9.5 Å apart. There, at one mean-value k-point, away from Γ, VASP relaxed 17 defect structures with PBEsol, and then, with r²SCAN+rVV10, the best at each charge that the defect held. A relaxation stops, often at its first step in the second functional, once it is predicted to gain under 4 meV more in the first or 8 meV in the second, and that gain is counted. One that runs out of steps may have up to 50 meV left. The size correction (after Kumagai and Oba) uses a static permittivity of 14.8 to 19.2 by axis. Of two sites it is on the one that is lowest at a charge of 0, by 0.01 eV in PBEsol. Its other charges were started only there, and on another site its levels may differ.", "An electron that might trap itself beside it wasn't sought. Only the nearest neighbours are listed, so longer bonds may be left out."], "caution": "Some of these results are doubtful; see the notes after them.", "structure": {"cell": {"a": 8.561, "b": 9.536, "c": 7.493, "beta": 105.97}, "sites": [["Ba", "4e", 0.0077, 0.1427, 0.2611], ["Ba", "4e", 0.4805, 0.6628, 0.0993], ["Ge", "4e", 0.357, 0.0296, 0.9737], ["P", "4e", 0.2369, 0.5988, 0.6582], ["P", "4e", 0.2446, 0.096, 0.6726]], "relaxed_in": "r²SCAN+rVV10", "starting_structure": "a calculated one from the Materials Project"}, "values": {"host_band_gap_eV": 0.94, "stable_charges": [0], "transition_levels": [], "formation_energy_with_fermi_level_at_valence_band_top_eV": {"0": 0.11}, "formation_energy_with_fermi_level_in_mid_gap_eV": 0.11, "growth_for_these_energies": {"favours_the_defect": "most", "chemical_potentials_from_elements_at_0_K_eV": {"As": -0.87, "P": -0.77}, "in_equilibrium_with": ["solid Ba₂GeAs₂ from the Materials Project"]}}, "ground_state": {"method": "r²SCAN+rVV10", "program": "our DFT code", "energy_above_hull_meV_per_atom": 0, "magnetic_order": "none"}, "notes_on_the_results": {"notes": ["Aligned by the mean electrostatic potential, HSE06's valence-band top lies 0.19 eV below r²SCAN+rVV10's, and its conduction-band bottom 0.10 eV above r²SCAN+rVV10's, whose gap is 0.65 eV with the supercell's settings. Unless it is said below, a deep level stays put while those edges move, so its depth changes by that edge's shift.", "The defect is neutral at every Fermi level, with no level in the gap.", "At a charge of 0, it has 1 Ge at 2.38 Å, where P had 1 Ge at 2.29 Å.", "With the Fermi level at the valence-band top, the formation energy is 2.34 eV at a charge of +2. By these runs that charge is never stable, and in a larger cell the defect may not keep it.", "The remaining notes are on the crystal's structure and ground state.", "At its size, the gap in r²SCAN+rVV10 is typically 20 to 40% too narrow, by our tests, and can be under half the real one."], "on_the_method": {"known_error": "This sort of defect wasn't checked systematically, but donors' levels deeper than 0.1 eV were 0.4 eV from measured ones on average, and anion vacancies' 0.6 eV; formation energies were 0.5 eV off for Schottky and Frenkel pairs, nearly all in halides, and a like calculation of neutral oxygen vacancies was 0.8 eV off."}}, "run_times": {"this_property": ["Our DFT code, r²SCAN single point (20 atoms, 20 k-points): 18 s on 4 vCPUs (AMD EPYC).", "Our DFT code, r²SCAN single point (20 atoms, 72 k-points): 11 s on 16 vCPUs (AMD EPYC).", "Our DFT code, r²SCAN single point with band energies, 5 runs (20 atoms): from 12 s (36 k-points, bands at 4 k-points) to 28 s (40 k-points, bands at 103 k-points) on 16 vCPUs, summing to 95 s.", "Our DFT code, HSE06 single point with band energies (20 atoms, 36 k-points, bands at 2 k-points): 4.2 min on 32 vCPUs (Intel Xeon).", "Our DFT code, r²SCAN DFPT Γ-point phonons, permittivity and Born charges with their ground state (20 atoms, 40 k-points, further k-points of its own for the field's response): 3.3 min on 16 vCPUs (Intel Xeon).", "pydefect, finite-size charge corrections, 29 runs: 2 to 4 s each on 4 vCPUs, summing to 75 s.", "Its runs, timed or not, include those on the perfect crystal, and any on an element, but not those behind its hull of competing phases."]}}